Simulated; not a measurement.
{"formula": "CsLiPb2Br6", "space_group": "R3", "property": "refractive index and optical absorption", "method": {"name": "r²SCAN+rVV10 by independent particles, moved to HSE06's gap, without excitons, local fields, phonons or spin–orbit coupling", "program": "dft", "known_error": "In our tests on 54 crystals with direct gaps over 1.2 eV, it missed the refractive index measured below the gap by 3% on average, while Abbe numbers were about a quarter too high, and absorption near the edge was often only half the measured."}, "notes": ["The onsets share the error of HSE06's gap. In our tests on 56 compounds of Tl, Pb or Bi, HSE06 without spin–orbit coupling missed the measured gap by 0.5 eV on average, and was usually too wide.", "If this is a halide perovskite, its gap with the coupling is far too narrow: in our tests by 0.5 eV with germanium, and in static cubic cells by 1.1 to 2.1 with tin and 1.5 with lead.", "The remaining notes are on the crystal's structure and ground state.", "Without spin–orbit coupling, the gap in r²SCAN+rVV10 of a halide of Tl or Pb is typically about 10% too narrow.", "With spin–orbit coupling a gap in r²SCAN+rVV10 is usually too narrow, so it needn't be nearer the real one than the gap without."], "caution": "Some of these results are doubtful; see the notes after them.", "structure": {"cell": {"a": 7.672, "c": 20.8}, "sites": [["Cs", "3a", 0, 0, 0], ["Li", "3a", 0, 0, 0.4533], ["Pb", "3a", 0, 0, 0.264], ["Pb", "3a", 0, 0, 0.7861], ["Br", "9b", 0.0014, 0.319, 0.5299], ["Br", "9b", 0.0177, 0.5669, 0.0357]], "relaxed_in": "r²SCAN+rVV10", "starting_structure": "a calculated one from the Alexandria database"}, "values": {"refractive_index_at_long_wavelengths": 2.05, "electronic_permittivity": 4.2, "refractive_index_at_589_nm": 2.16, "refractive_index_at_589_nm_by_polarisation": {"across c": 2.15, "along c": 2.18}, "birefringence_at_long_wavelengths": 0.018, "birefringence_at_589_nm": 0.029, "abbe_number": 12, "onset_of_direct_absorption_at_1_per_μm_eV": 3.46, "onset_above_band_gap_eV": 0.09, "onset_of_direct_absorption_at_10_per_μm_eV": 3.79, "direct_absorption_at_589_nm_per_μm": 0, "efficiency_of_an_ideal_solar_cell_0.5_μm_thick_by_direct_absorption_percent": 1.5}, "ground_state": {"method": "r²SCAN+rVV10", "program": "dft", "energy_above_hull_meV_per_atom": 85, "magnetic_order": "none"}, "notes_on_the_results": {"notes": ["Every transition is moved up by 0.36 eV, which makes the least direct gap 3.40 eV, as in HSE06. The band gap in HSE06 is 3.36 eV, and without phonons nothing is absorbed between the two.", "The transition across r²SCAN+rVV10's least direct gap, at Γ, is allowed: its Kane energy 2|p|²/m is 2.31 eV, as a mean over polarisations (0.00 across c and 6.9 along c).", "The polarisations' onsets lie close together: their spread, from where one reaches 1 per μm to where all do, is 0.08 eV.", "Up to 10 eV, the mean ε₂, smoothed by 0.1 eV, has a peak of 5.4 at 5.3 eV.", "Spin–orbit coupling, which is left out, narrows the least direct gap by 0.98 eV, and may move the onsets by as much. The Abbe number would be lower, with the edge so near to blue light. A solar cell's efficiency could be far from this one."]}, "run_times": {"this_property": ["HSE06 single point with band energies (10 atoms, 16 k-points, bands at 1 k-point): 19 s on 16 vCPUs (Intel Xeon).", "r²SCAN+rVV10 single point with independent-particle optics (10 atoms, 4×4×4 k-mesh, 102 bands, k·p interpolation between the k-points): 62 s on 4 vCPUs (Intel Xeon).", "r²SCAN+rVV10 single point with independent-particle optics (10 atoms, 4×4×4 k-mesh, 1 k-point for the optics, 25 empty bands): 73 s on 4 vCPUs (Intel Xeon).", "Together these used 14 vCPU-minutes."]}}